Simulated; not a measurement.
{"property": "adsorption energy", "adsorbate": "EtOH", "adsorbate_name": "ethanol", "adsorbate_formula": "C2H6O", "surface": "a free monolayer of MoSe₂", "series": ["Adsorption of water and the alcohols, ROH, on a free monolayer of MoSe₂, changing the group R", "Adsorption of EtOH on layered materials, changing the material"], "definition": "The energy of the slab with one adsorbate, less those of the relaxed clean slab and the free adsorbate, so that a negative one means binding. It has no zero-point, thermal or spin–orbit term.", "method": "Plane-wave PAW DFT, with a dipole correction and Gaussian smearing of 0.01 eV, extrapolated to none. r²SCAN+rVV10 relaxed the slabs at a cutoff of 570 eV with a shifted 2×2 mesh. rev-vdW-DF2, RPBE-D3, HSE06-D3 and ωB97M-V are self-consistent single points on those structures, at 510 eV (570 for ωB97M-V). D3 is the dftd3 library's, with zero damping for RPBE and Becke–Johnson damping for HSE06. The free adsorbate is in a box, at Γ, relaxed from a conformer that the learned potential OrbMol chose. The DFT code's cutoffs are the middle of a smooth edge, and its single points have its search for lower electronic states. The slab's runs have no spin, and that with the adsorbate was tested for a magnetic state.", "slab": "The sheet has the bulk crystal's lattice, and one atom is held so that it can't drift. Its cell has 32 Se and 16 Mo, and one adsorbate on one side, which is 0.66 per nm².", "search": "The learned potential PET-MAD with D3 proposed poses from 80 starts and 48 further moves. DFT took a few steps in 10 trials, and went on to relax 4. The search was for the whole molecule, and didn't look for its reactions, whose products may lie much lower. Starts were put in contact, so a barrier may lie between the gas and a structure here.", "known_errors": "Against 9 measured energies of hydrocarbons, N₂ and CO on graphite or graphene, r²SCAN+rVV10 passed our check. It missed them by 0.01 eV on average (3% of their mean), and changes between like cases by 0.02 eV (7%). The other methods' errors in the energies were 6% in rev-vdW-DF2 and 6% in RPBE-D3. No other layered crystal was checked, so this case counts as unchecked. In 76 adsorptions of molecules on silicon and, less often, its oxide and nitride, mostly weak ones, the mean differences from our values corrected to CCSD(T) were 8% (0.05 eV) for r²SCAN+rVV10, 10% for rev-vdW-DF2, 12% for ωB97M-V, 15% for RPBE-D3 and 17% for HSE06-D3. In 70 random cases, two searches that were at least as thorough as this one differed by over 0.05 eV in five (by up to 1.2 eV, or about 50%), and in a sixth only one of them found a minimum with the molecule whole. So a lower structure is missed in a few per cent or more. In 25 cases, 1.3 to 2 times the area moved the energy by 0.02 eV on average (1%), and 0.19 at most. In 27 cases on nine crystalline faces, a slab half as thick again moved it by 0.01 eV on average (1%) and 0.08 at most, but on rutile TiO₂(110) the thickness moved it by up to 0.3 eV (12%).", "adsorption_energy_eV": {"r²SCAN+rVV10": -0.29, "rev-vdW-DF2": -0.26, "RPBE-D3": -0.3, "HSE06-D3": -0.36, "ωB97M-V": -0.33}, "agreement": "The 5 functionals agree on the sign. They span 0.10 eV, or 34% of r²SCAN+rVV10's value.", "in_r²SCAN+rVV10": {"geometry": {"about": "A bond here is a distance within 0.4 Å of the sum of two covalent radii, or 0.3 Å with H.", "binding": "No atom of it is within bonding distance of the surface, and it has no ordinary hydrogen bond.", "pair_that_comes_nearest_to_a_bond_ang": {"adsorbate O to surface Se": 3.35}, "height_of_its_lowest_O_over_the_outermost_Se_ang": 2.88, "largest_move_in_the_slab_but_for_H_ang": {"Se": 0.01}, "shortest_distance_to_its_periodic_images_ang": 9.73}, "parts_of_the_energy_eV": {"straining_the_slab": 0.0, "straining_the_adsorbate": 0.0, "joining_the_two_in_those_shapes": -0.29}, "rVV10's_term_within_the_whole_eV": -0.19, "bader_charges_e": {"net_on_the_adsorbate's_atoms": -0.01}, "dipole_of_the_free_adsorbate_debye": 1.54, "shift_of_the_vacuum_level_on_adsorption_eV": -0.07, "other_relaxed_structures": [{"binding": "No atom of it is within bonding distance of the surface. It donates 1 hydrogen bond.", "energy_from_the_same_zero_eV": -0.28}], "structure": {"about": "In Å, from the slab's nearest atom, with z along the outward normal.", "cell_ang": [[13.222, 0.0, 0.0], [-6.611, 11.45, 0.0], [0.0, 0.0, 24.0]], "adsorbate": ["C -2.21 2.83 3.74", "C -1.35 1.67 3.31", "O -0.09 2.19 2.88", "H -2.35 3.53 2.91", "H -1.73 3.38 4.56", "H -3.19 2.49 4.07", "H -1.21 0.97 4.14", "H -1.84 1.12 2.49", "H 0.47 1.44 2.62"], "nearest_atoms_of_the_slab": ["Se 0.00 0.00 0.00", "Se -1.65 2.87 -0.01", "Se -3.31 0.00 0.00", "Se 1.66 2.87 0.00", "Se -3.30 5.72 0.00", "Se -4.95 2.86 0.00", "Se 3.31 0.00 0.00", "Mo -1.65 0.95 -1.66", "Se 0.00 5.72 0.00", "Mo 1.66 0.96 -1.66"]}}, "orbital_levels_from_the_vacuum_eV": {"about": "A thin slab's edges differ from a thick crystal's, and may be those of either face. An empty level within 1.2 eV of the vacuum is left out.", "r²SCAN+rVV10": {"clean_slab_over_the_whole_zone": {"highest_filled": -5.58, "lowest_empty": -4.02}, "free_adsorbate": {"highest_filled": -6.51}, "with_the_adsorbate_on_the_mesh": {"highest_filled": -5.55, "lowest_empty": -3.9, "shares_of_those_on_the_adsorbate": [0.0, 0.0]}}, "HSE06": {"clean_slab_over_the_whole_zone": {"highest_filled": -5.73, "lowest_empty": -3.82}, "free_adsorbate": {"highest_filled": -7.46}, "with_the_adsorbate_on_the_mesh": {"highest_filled": -5.71, "lowest_empty": -3.71, "shares_of_those_on_the_adsorbate": [0.0, 0.0]}}}, "runs_below": "They are those on the slab with its adsorbate, and any that ran out of memory. The references' had like inputs, and are left out with their warnings. The first steps were stopped after six on purpose, which the DFT code can call a failure.", "run_times": ["search for poses with the learned potential PET-MAD-S 1.6.0 and D3 (57 atoms): 558 s on 16 vCPUs (AMD EPYC).", "r²SCAN+rVV10 first steps from several poses in the DFT code, 3 runs (57 atoms): 1,295 to 2,577 s each on 8 vCPUs (Intel Xeon).", "r²SCAN+rVV10 relaxation, 4 runs (57 atoms): 68 to 1,292 s each on 8 vCPUs (AMD EPYC, Intel Xeon).", "r²SCAN+rVV10 single point, 3 runs (57 atoms): 385 to 1,618 s each on 16 vCPUs (AMD EPYC, Intel Xeon).", "rev-vdW-DF2 and RPBE single points (57 atoms): 206 s on 8 vCPUs (Intel Xeon).", "run in the DFT code that needed more memory, 2 runs: 775 to 1,653 s each on 8 vCPUs (Intel Xeon).", "HSE06 single point (57 atoms): 608 s on 16 vCPUs (AMD EPYC).", "ωB97M-V single point (57 atoms): 2,488 s on 16 vCPUs (AMD EPYC)."]}